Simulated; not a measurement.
{"formula": "ScFe2", "space_group": "P6_3/mmc", "property": "relaxed structure and ground state", "method": {"name": "optB88-vdW", "program": "VASP 6.6.1", "in_general": "The crystal is relaxed with density functional theory in VASP, a plane-wave PAW code, using optB88-vdW, a nonlocal van der Waals functional, with spin. DFT starts from a learned potential's guess (PET-MAD or PET-OMat) where that lies near the starting structure, and from the starting structure too where the guess goes far. A few collinear magnetic orders are tried wherever a moment survives, and the relaxation keeps the starting symmetry unless such an order lowers it. All this is at 0 K, for perfectly ordered crystals, without zero-point energy, spin–orbit coupling or a Hubbard U. VASP gives the energies, forces and stresses, and our own optimiser moves the atoms and the cell, with the stress corrected for the finite cutoff.", "caveats": ["This functional's exchange is a GGA's, which makes a magnetic insulator's gap far too narrow, or closes it. In our test rev-vdW-DF2 gave NiCl₂ 1.0 eV, where HSE06 gave 4.2."]}, "notes": ["This functional's exchange is a GGA's, which makes a magnetic insulator's gap far too narrow, or closes it. In our test rev-vdW-DF2 gave NiCl₂ 1.0 eV, where HSE06 gave 4.2."], "values": {"volume_Å3_per_atom": 13.72, "density_g_per_cm3": 6.32, "formation_energy_eV_per_atom": -0.303, "band_gap_eV": 0.0, "magnetic_order": "ferromagnetic", "net_spin_moment_μB_per_formula_unit": 2.53, "largest_atomic_spin_moment_μB": 1.59}, "structure": {"cell": {"a": 4.874, "c": 8.003}, "sites": [["Sc", "4f", "1/3", "2/3", 0.0627], ["Fe", "2a", 0, 0, 0], ["Fe", "6h", 0.8319, 0.6638, 0.25]], "relaxed_in": "optB88-vdW", "starting_structure": "a calculated one from the Materials Project", "before_relaxation": {"space_group": "P6_3/mmc", "cell": {"a": 4.988, "c": 8.138}, "sites": [["Sc", "4f", "1/3", "2/3", 0.0633], ["Fe", "2a", 0, 0, 0], ["Fe", "6h", 0.8331, 0.6662, 0.25]]}}, "notes_on_the_results": {"notes": ["Relaxed ScFe₂: space group P6_3/mmc, 12 atoms in the primitive cell, 13.72 Å³ per atom, 6.32 g/cm³", "Neighbours: Sc has 12 Fe at 2.86 Å and 4 Sc (3 at 2.99 and 1 at 3.00 Å). Fe1 has 6 Fe at 2.45 Å and 6 Sc at 2.86 Å [icosahedron]. Fe2 has 6 Fe (2 at 2.42, 2 at 2.45 and 2 at 2.46 Å) and 6 Sc at 2.86 Å [icosahedron].", "Formation energy: −0.303 eV per atom, from hcp Sc (space group P6_3/mmc) and ferromagnetic bcc Fe (space group Im-3m).", "Magnetism: ferromagnetic, with a net moment of 2.53 μB per formula unit (μ₀M = 0.715 T). The moments within atomic spheres, whose radii are about 0.4 of each atom's shortest bond and so grow with it, are Sc −0.34, Fe1 1.48, Fe2 1.59 μB. The opposed moments on Sc are too small to count in the order's name, and over 0.5 μB they would make it ferrimagnetic.", "This is the lowest state found from 17 collinear starts (one more did not converge). On the structure relaxed from parallel spins, rougher runs with fewer k-points give the states these energies in meV per Fe, by the share of pairs that are opposed: parallel, 0; none of Fe2–Fe2 at 2.42 Å, half of Fe1–Fe2 at 2.45 Å and none of Fe1–Fe1 at 4.00 Å, +31; none of Fe2–Fe2 at 2.42 Å, half of Fe1–Fe2 at 2.45 Å and all of Fe1–Fe1 at 4.00 Å, +46. With each relaxed and with the full k-points, the best other state lies 28 meV per Fe higher. The list leaves out further states, from +52 up.", "Band gap (optB88-vdW): none, so it is a metal. The density of states at the Fermi level, averaged over about 0.1 eV, is 0.81 per eV per atom. Its spin polarisation is 21%, in favour of the majority spin."]}, "run_times": {"this_calculation": ["VASP, optB88-vdW single point, 18 runs (12 atoms): from 1.9 min (196 k-points, light settings) to 50 min (196 k-points, spin-polarised, light settings) on 16 vCPUs, summing to 2.6 h.", "VASP, optB88-vdW single point, 4 runs (24 atoms, 96 k-points, spin-polarised, light settings): 22 to 93 min each on 32 vCPUs, summing to 2.9 h.", "The learned potential PET-OMat, finite-difference Hessian to precondition DFT's relaxation, 3 runs (12 atoms): 10 to 13 s each on 4 vCPUs (AMD EPYC), summing to 34 s.", "VASP, optB88-vdW relaxation, 3 runs (12 atoms, spin-polarised): from 17 min to 17 min (both of those: 144 k-points, 4 steps) on 16 vCPUs (AMD EPYC), summing to 51 min.", "VASP, optB88-vdW single point, with its SCF unconverged, 2 runs (24 atoms, 96 k-points, spin-polarised, light settings): 3.5 to 3.6 h each on 32 vCPUs.", "VASP, check of an input that wasn't run, unfinished: 2 s on 32 vCPUs (AMD EPYC).", "VASP, optB88-vdW single point with band energies (12 atoms, 320 k-points, bands at 88 k-points, spin-polarised): 18 min on 16 vCPUs (AMD EPYC).", "Together these used 382 vCPU-hours."]}}